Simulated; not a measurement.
{"formula": "Mg2Rh4GaSn", "space_group": "P4/mmm", "property": "relaxed structure and formation energy", "method": {"name": "r²SCAN", "program": "dft", "known_error": "On alloys and other crystals with few anions or none in our tests, it missed measured formation enthalpies by 0.05 eV per atom and volumes by 1.5% on average. Its competing phases and elements may have used any of our builds. Put on one zero, their energies agreed within 0.13 meV per atom in nine of ten, but about one magnetic run in fifty ended in another state."}, "notes": ["A learned potential took the relaxation's first steps, and DFT finished it. No distortion of lower symmetry was looked for, except any that an order of spins or orbitals brings, so the crystal may be unstable against one.", "The values with spin–orbit coupling rest on a further run, with no atom moved. All the others leave it out.", "The hull is built from a list of measured and predicted phases of these elements, in the same method. Most of those were relaxed by a learned potential and then loosely by DFT, which in a few left the potential's cell as it was.", "In our tests the cohesive energies of 22 transition metals missed by 0.4 eV per atom on average, and a compound carries its elements' errors in proportion.", "The states at the Fermi level are averaged over about 0.1 eV.", "A label such as Mg1 counts that element's sites, in the structure's order.", "Our list of phases has no other structure of this formula, so none was compared.", "r²SCAN puts grey tin, the reference for Sn, about 0.1 eV per atom too far below white tin, the metal (against the real difference in Mehl et al., arXiv:2010.07168). So a metal's formation energy can be about 0.1 eV too high for each Sn atom, as our fit to measured intermetallics also finds, with a wide scatter. That changes its energy above the hull only where elemental Sn is a competing phase."], "values": {"formation_energy_eV_per_atom": -0.711, "energy_above_hull_meV_per_atom": 0, "cohesive_energy_eV_per_atom": 4.62, "band_gap_eV": 0.0, "states_at_fermi_level_per_eV_per_atom": 0.19, "unenhanced_sommerfeld_coefficient_mJ_per_K2_per_mol_of_atoms": 0.46, "density_g_per_cm3": 9.17, "volume_Å3_per_atom": 14.68, "magnetic_order": "none", "formation_energy_with_spin_orbit_eV_per_atom": -0.707, "band_gap_with_spin_orbit_eV": 0.0, "states_at_fermi_level_with_spin_orbit_per_eV_per_atom": 0.19, "dimensions_of_bonding": 3, "is_polar": false, "nearest_neighbours_Å": {"Mg–Rh": 2.64, "Rh–Ga": 2.64, "Rh–Sn": 2.7}, "neighbours": {"Mg1": "8 Rh at 2.70 Å, 4 Sn at 3.08 Å and 2 Ga at 3.09 Å", "Mg2": "8 Rh at 2.64 Å, 4 Ga at 3.08 Å and 2 Sn at 3.09 Å", "Rh": "4 Mg (2 at 2.64 and 2 at 2.70 Å), 2 Ga at 2.64 Å, 2 Sn at 2.70 Å and 5 Rh (1 at 2.99 and 4 at 3.08 Å)", "Ga": "8 Rh at 2.64 Å and 6 Mg (4 at 3.08 and 2 at 3.09 Å)", "Sn": "8 Rh at 2.70 Å and 6 Mg (4 at 3.08 and 2 at 3.09 Å)"}, "lowest_mixture_of_other_formulas": [{"formula": "MgRh3Ga2", "space_group": "P-3m1", "share_of_atoms": 0.375, "formation_energy_eV_per_atom": -0.778, "structure_is_by_analogy": true}, {"formula": "Mg2Rh3Sn", "space_group": "P-3m1", "share_of_atoms": 0.375, "formation_energy_eV_per_atom": -0.664, "structure_is_from": "OQMD"}, {"formula": "MgRh2Sn", "space_group": "Fm-3m", "share_of_atoms": 0.25, "formation_energy_eV_per_atom": -0.668, "structure_is_from": "the Materials Project"}], "energy_above_that_mixture_meV_per_atom": -3}, "structure": {"cell": {"a": 4.361, "c": 6.174}, "sites": [["Mg", "1a", 0, 0, 0], ["Mg", "1d", 0.5, 0.5, 0.5], ["Rh", "4i", 0, 0.5, 0.2578], ["Ga", "1b", 0, 0, 0.5], ["Sn", "1c", 0.5, 0.5, 0]], "relaxed_in": "r²SCAN", "before_relaxation": {"source": "a calculated one from the Open Quantum Materials Database", "space_group": "P4/mmm", "cell": {"a": 4.405, "c": 6.234}, "sites": [["Mg", "1a", 0, 0, 0], ["Mg", "1d", 0.5, 0.5, 0.5], ["Rh", "4i", 0, 0.5, 0.2579], ["Ga", "1b", 0, 0, 0.5], ["Sn", "1c", 0.5, 0.5, 0]]}}, "notes_on_the_results": {"notes": ["The formation energy is relative to hcp Mg, fcc Rh, α-Ga and grey Sn.", "The relaxed crystal is itself among the listed phases, one from OQMD.", "No lower state came from starting with parallel spins."]}, "run_times": {"relaxation_and_ground_state": ["The learned potential PET-MAD, first guess at the structure, which DFT may not use (8 atoms): 17 s on 4 vCPUs (AMD EPYC).", "r²SCAN single point, 5 runs (8 atoms): from 6 s (256 k-points, light settings) to 13 s (720 k-points) on 4 vCPUs (AMD EPYC), summing to 49 s.", "r²SCAN relaxation (8 atoms, 360 k-points, 5 steps): 16 s on 4 vCPUs (AMD EPYC).", "r²SCAN single point with band energies (8 atoms, 392 k-points, bands at 186 k-points): 16 s on 4 vCPUs (AMD EPYC).", "r²SCAN single point with density of states (8 atoms, 245 k-points, 1,960-point k-mesh for the density of states): 12 s on 4 vCPUs (AMD EPYC).", "r²SCAN+SOC single point with density of states (8 atoms, 245 k-points, 1,960-point k-mesh for the density of states): 18 s on 16 vCPUs (AMD EPYC).", "Together these used 12 vCPU-minutes."]}}